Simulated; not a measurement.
{"subject": "A step of wet etching: the Si–Si bond of SiH₂(OH)–SiH₂PH₂, attacked in water by peracetic acid, as an oxidant, with 3 further water molecules", "context": "The cluster is a free molecule that stands for one site of phosphorus-doped silicon, with no lattice to hold it. The etchant is met in mixtures of HF, H₂O₂ and acetic acid. Clusters and etchants are crossed systematically, so this needn't be a workable etch, and one step's rate isn't a film's etch rate.", "cluster_smiles": "O[SiH2:1][SiH2:2]P", "etchant_smiles": "[OH:3][O:4]C(C)=O", "numbered_atoms": "1 is the centre, 2 leaves it, and 3 or an atom like it attacks, and parts from 4. Protons on N, O, S and halogens are free to move, so the names are of the starting forms.", "total_charge": 0, "method": {"search": "A learned potential (OrbMol-v2), with a correction for the solvent that we fitted to DFT, searched at random for the complexes, intermediates and saddles, with protons passing directly or by way of the other molecules. It kept only paths on which the named etchant breaks the named bond, though a water may bind the centre too, and which leave the cluster's other bonds whole. So an attack by another of the molecules, on another bond or on a capping group may be faster. Most of that search ran on a quicker network that we taught to copy the potential, which then refined the lowest. All structures are closed shells, so no path by way of radicals, or of the solid's own electrons and holes, was searched.", "structures_and_vibrations": "B3LYP-D4 in PySCF, in a C-PCM continuum of water with SMD's radii (but at least 2 Å for metals), then converged the lowest candidates, followed each saddle downhill to both its ends by relaxations in short steps, and gave the vibrations, by differences of its forces. Its basis is def2-SVP on H to F, and def2-TZVP on heavier atoms without the main groups' f functions, with diffuse functions on N, chalcogens and halogens. Every structure, vibration and energy here is from DFT or beyond. ", "energies": "Final energies are single points by PySCF, in the def2-TZVPD basis with density fitting, in SMD's continuum of water at 25 °C, with SMD18's radii for Br and I and at least 2 Å for each metal. Elements past Kr have def2's scalar-relativistic core potentials, and there is no other relativity, no spin–orbit coupling and no counterpoise correction. The second continuum is C-PCM, with 1.2 times the van der Waals radii (1.32 Å for H, and at least 2.4 Å for metals) and no surface tensions. The values in a vacuum are on the same structures. There most ions with two or more negative charges don't bind their last electrons, which only the basis holds in. CCSD(T) is a composite estimate of its basis limit in a vacuum, with ωB97M-V's solvation energy added: Hartree–Fock in quadruple zeta, MP2's correlation extrapolated from triple and quadruple zeta (both by PySCF), and Psi4's DLPNO-CCSD(T) less its local MP2 in triple zeta, with its normal cut-offs, but for a tight one on pairs and looser ones on triples. The bases are jun-cc-pV(n+d)Z for H, B to F and Al to Cl, cc-pwCVnZ for the d block, and aug-cc-pwCVnZ less its highest diffuse shell for the heavier p block, with core potentials from Cu on. The d block's outer cores and the heavier p block's d shells are correlated, and other cores are frozen. On 14 small reactions of ours, the local approximation was 0.014 eV (0.6% of their mean size) from canonical CCSD(T) on average, and at most 0.04 eV (3%), and bound every complex a little too weakly.", "charges_and_bond_orders": "Charges, Wiberg's bond orders (both in intrinsic atomic orbitals) and frontier levels are ωB97M-V's in SMD. Atoms are numbered by their lines in that point's own structure, and angles are in degrees.", "free_energies": "A free energy adds to each method's energy the zero-point and thermal terms of a rigid rotor and harmonic oscillator, with Grimme's free-rotor entropy for soft modes, at 1 mol/L. Each state is the lowest arrangement that was found for it, with no symmetry number or entropy of conformers, so values are for one bond. Changes of conformer and of hydrogen bonds, the moves of protons away from an intermediate's centre or within the reactants' and products' complexes, and a metal's uptake of water are all taken to be fast.", "barriers_and_rates": "The barrier is the largest rise in free energy along the path, from the separate reactants, their complex, or any intermediate that is reached before that rise's top. B3LYP-D4, with estimated thermal terms, judges which minima off the path are so reached. But where such a minimum seemed deep enough to raise the barrier, and its way in lay within about 30 kJ/mol of that top, ωB97M-V at 25 °C settles it for all methods. Every method's barrier is along the path that is lowest by ωB97M-V, which needn't be its own lowest. Rates are Eyring's, with no tunnelling or recrossing. The continuum is that of pure water at 25 °C at every temperature, which is a rough stand-in for a hot or concentrated bath, and its own entropy is counted in the energy. Bringing molecules together costs a gas's entropy here, so a barrier from the separate reactants probably grows too fast with temperature, by roughly 15 kJ/mol in 100 K, and these rates give no reliable activation energy."}, "known_errors": "These calculations missed their check against measurements, in every method. On 31 measured rates of molecules in water, ωB97M-V's barriers are 13 kJ/mol (17%) off on average, which is over a hundredfold in rate. It orders 49 of 53 clearly different pairs of molecules' rates rightly, but its differences are about as far off as the measured ones are large. Against 19 etch rates of Si, Ge and their compounds, each taken as one site's barrier, it's 27 kJ/mol (30%) off, and orders only 16 of 21 clear pairs rightly, so it doesn't predict selectivities. Its 22 activation energies are 30 kJ/mol (51%) too low on average. No molecule tested an oxidation, fluoride's attack on Si, or any bond of Si or Ge but Si–O, and nothing tested HfO₂, ZrO₂, a low-k film or any III–V compound but AlN. For Si–Si and Si–H bonds, ωB97M-V's barriers are 4 kJ/mol (5%) off on average against five etch rates of silicon, in baths with no oxidant. In our oxidations by peroxides, ωB97M-V is on average 14 kJ/mol (about 12% of the barrier) above CCSD(T) at 100 highest saddles whose O–O is over 1.7 Å, by up to 49, but on average level with it at 292 shorter ones. So a barrier with a long O–O is probably too high, and its choice between two mechanisms with unlike O–O lengths is unreliable. The products' complex is the lowest oxidised form that was found, which may lie further steps beyond the last saddle. In our own tests, three new searches in place of the one, with an earlier and less thorough way of following them up, moved 102 barriers by 4 kJ/mol (6%) on average, 13 of them by over 10, and by at most 26. Converging and vibrating the structures again in a triple-zeta basis on every atom moved 21 smaller cases' barriers by 1.2 kJ/mol (1.4%) on average, and by at most 4. The forces leave out the grid's response. Adding it, on a finer grid, moved 34 structures' free energies by 0.3 kJ/mol on average (0.4% of a typical barrier), and by at most 3.", "separate_reactants": {"about": "The zero of every level is the cluster alone at 1 mol/L, and the etchant together with its waters at 1 mol/L, each in the continuum.", "cluster": {"centre": "Si2", "centre's_charge": 0.87, "centre's_neighbours": [{"atoms": "Si2–Si3", "group": "SiH₂(P), which leaves", "length_ang": 2.347, "bond_order": 0.95, "charge": 0.33}, {"atoms": "Si2–O1", "group": "OH", "length_ang": 1.67, "bond_order": 0.74, "charge": -0.91, "hydrogen_bonds_accepted": 0, "angle_from_the_leaving_atom": 110}, {"atoms": "Si2–H6", "group": "H", "length_ang": 1.484, "bond_order": 0.93, "charge": -0.15, "angle_from_the_leaving_atom": 114}, {"atoms": "Si2–H7", "group": "H", "length_ang": 1.489, "bond_order": 0.9, "charge": -0.18, "angle_from_the_leaving_atom": 109}], "highest_filled_eV": -9.027, "lowest_empty_eV": 0.792}, "etchant_with_its_waters": {"molecules": "C₂H₄O₃ + 3 H₂O", "highest_filled_eV": -11.032}}, "mechanism": "oxidation in several steps", "lowest_path_found": [{"point": "the reactants' complex", "molecules": "C₂H₄O₃ + Si₂H₇PO + 3 H₂O", "free_energy_at_25_C_kJ_per_mol": {"ωB97M-V": 16.7, "PBE0-D3(BJ)": 13.7, "r²SCAN-D4": 14.3, "LC-ωPBE-D3(BJ)": 15.5, "ωB97M-V in C-PCM": 20.3}, "energy_without_thermal_terms_by_ωB97M-V_kJ_per_mol": -35.7, "centre": "Si2", "centre's_charge": 0.85, "centre's_neighbours": [{"atoms": "Si2–Si3", "group": "SiH₂(P), which leaves", "length_ang": 2.352, "bond_order": 0.94, "charge": 0.33}, {"atoms": "Si2–O1", "group": "OH", "length_ang": 1.669, "bond_order": 0.73, "charge": -0.89, "hydrogen_bonds_accepted": 1, "angle_from_the_leaving_atom": 110}, {"atoms": "Si2–H14", "group": "H", "length_ang": 1.485, "bond_order": 0.93, "charge": -0.15, "angle_from_the_leaving_atom": 112}, {"atoms": "Si2–H15", "group": "H", "length_ang": 1.488, "bond_order": 0.92, "charge": -0.16, "angle_from_the_leaving_atom": 110}], "imaginary_modes_counted_as_real_per_cm": ["6i"]}, {"point": "saddle 1", "what": "Between the two ends of its descents, Si2–O5 forms, H20 moves from O5 to O11 and H26 moves from O11 to O10.", "unstable_mode_per_cm": "444i", "that_mode_mostly_changes": ["O11–H26", "O10–H26"], "free_energy_at_25_C_kJ_per_mol": {"ωB97M-V": 72.2, "PBE0-D3(BJ)": 68.6, "r²SCAN-D4": 60.3, "LC-ωPBE-D3(BJ)": 71.5, "ωB97M-V in C-PCM": 86.4}, "energy_without_thermal_terms_by_ωB97M-V_kJ_per_mol": 19.4, "note": "By ωB97M-V, with the thermal terms, it lies under a neighbouring minimum, and so is no barrier from that side.", "centre": "Si2", "centre's_charge": 0.88, "centre's_neighbours": [{"atoms": "Si2–Si3", "group": "SiH₂(P), which leaves", "length_ang": 2.352, "bond_order": 0.94, "charge": 0.31}, {"atoms": "Si2–O1", "group": "OH", "length_ang": 1.742, "bond_order": 0.59, "charge": -0.96, "hydrogen_bonds_accepted": 0, "angle_from_the_leaving_atom": 98}, {"atoms": "Si2–O5", "group": "O(O)", "length_ang": 2.113, "bond_order": 0.29, "charge": -0.48, "hydrogen_bonds_accepted": 2, "angle_from_the_leaving_atom": 88}, {"atoms": "Si2–H14", "group": "H", "length_ang": 1.485, "bond_order": 0.89, "charge": -0.18, "angle_from_the_leaving_atom": 117}, {"atoms": "Si2–H15", "group": "H", "length_ang": 1.487, "bond_order": 0.89, "charge": -0.19, "angle_from_the_leaving_atom": 117}], "other_changing_bonds": [{"atoms": "O5–H20", "length_ang": 1.561, "bond_order": 0.17}, {"atoms": "O10–H26", "length_ang": 1.164, "bond_order": 0.46}, {"atoms": "O11–H20", "length_ang": 1.023, "bond_order": 0.67}, {"atoms": "O11–H26", "length_ang": 1.26, "bond_order": 0.37}]}, {"point": "intermediate 1", "what": "an adduct", "molecules": "Si₂C₂H₁₀PO₄⁻ + H₃O⁺ + 2 H₂O", "free_energy_at_25_C_kJ_per_mol": {"ωB97M-V": 74.2, "PBE0-D3(BJ)": 70.7, "r²SCAN-D4": 54.6, "LC-ωPBE-D3(BJ)": 82.0, "ωB97M-V in C-PCM": 82.0}, "energy_without_thermal_terms_by_ωB97M-V_kJ_per_mol": 5.2, "centre": "Si2", "centre's_charge": 0.93, "centre's_neighbours": [{"atoms": "Si2–Si3", "group": "SiH₂(P), which leaves", "length_ang": 2.374, "bond_order": 0.86, "charge": 0.3}, {"atoms": "Si2–O1", "group": "OH", "length_ang": 1.727, "bond_order": 0.63, "charge": -0.84, "hydrogen_bonds_accepted": 1, "angle_from_the_leaving_atom": 123}, {"atoms": "Si2–O5", "group": "O(O)", "length_ang": 1.865, "bond_order": 0.41, "charge": -0.53, "hydrogen_bonds_accepted": 1, "angle_from_the_leaving_atom": 82}, {"atoms": "Si2–H14", "group": "H", "length_ang": 1.544, "bond_order": 0.77, "charge": -0.28, "angle_from_the_leaving_atom": 90}, {"atoms": "Si2–H15", "group": "H", "length_ang": 1.494, "bond_order": 0.87, "charge": -0.21, "angle_from_the_leaving_atom": 121}]}, {"point": "saddle 2", "what": "Between the two ends of its descents, Si3–O5 forms, Si2–Si3 breaks and O5–O6 breaks.", "unstable_mode_per_cm": "382i", "that_mode_mostly_changes": ["O5–O6", "Si3–O5", "Si2–O5"], "free_energy_at_25_C_kJ_per_mol": {"ωB97M-V": 83.7, "PBE0-D3(BJ)": 73.8, "r²SCAN-D4": 44.6, "LC-ωPBE-D3(BJ)": 100.0, "ωB97M-V in C-PCM": 92.0}, "energy_without_thermal_terms_by_ωB97M-V_kJ_per_mol": 17.0, "centre": "Si2", "centre's_charge": 0.99, "centre's_neighbours": [{"atoms": "Si2–Si3", "group": "SiH₂(P), which leaves", "length_ang": 2.413, "bond_order": 0.77, "charge": 0.31}, {"atoms": "Si2–O1", "group": "OH", "length_ang": 1.723, "bond_order": 0.63, "charge": -0.85, "hydrogen_bonds_accepted": 1, "angle_from_the_leaving_atom": 127}, {"atoms": "Si2–O5", "group": "O(O)", "length_ang": 1.793, "bond_order": 0.48, "charge": -0.54, "hydrogen_bonds_accepted": 1, "angle_from_the_leaving_atom": 77}, {"atoms": "Si2–H14", "group": "H", "length_ang": 1.538, "bond_order": 0.77, "charge": -0.27, "angle_from_the_leaving_atom": 87}, {"atoms": "Si2–H15", "group": "H", "length_ang": 1.492, "bond_order": 0.87, "charge": -0.21, "angle_from_the_leaving_atom": 120}], "other_changing_bonds": [{"atoms": "Si3–O5", "length_ang": 2.654, "bond_order": 0.12}, {"atoms": "O5–O6", "length_ang": 1.576, "bond_order": 0.81}]}, {"point": "the products' complex", "molecules": "Si₂H₇PO₂ + C₂H₄O₂ + 3 H₂O", "free_energy_at_25_C_kJ_per_mol": {"ωB97M-V": -525.2, "PBE0-D3(BJ)": -500.3, "r²SCAN-D4": -510.0, "LC-ωPBE-D3(BJ)": -515.3, "ωB97M-V in C-PCM": -523.6}, "energy_without_thermal_terms_by_ωB97M-V_kJ_per_mol": -590.9, "centre": "Si2", "centre's_charge": 1.37, "centre's_neighbours": [{"atoms": "Si2–Si3", "group": "SiH₂(O)(P), which leaves", "length_ang": 3.149, "bond_order": 0, "charge": 0.98}, {"atoms": "Si2–O1", "group": "OH", "length_ang": 1.647, "bond_order": 0.77, "charge": -0.9, "hydrogen_bonds_accepted": 1}, {"atoms": "Si2–O5", "group": "O(Si)", "length_ang": 1.64, "bond_order": 0.72, "charge": -1.01, "hydrogen_bonds_accepted": 0}, {"atoms": "Si2–H14", "group": "H", "length_ang": 1.476, "bond_order": 0.88, "charge": -0.2}, {"atoms": "Si2–H15", "group": "H", "length_ang": 1.477, "bond_order": 0.88, "charge": -0.19}], "imaginary_modes_counted_as_real_per_cm": ["15i"]}], "barrier": {"at_25_C_kJ_per_mol": {"ωB97M-V": 83.7, "PBE0-D3(BJ)": 73.8, "r²SCAN-D4": 60.3, "LC-ωPBE-D3(BJ)": 100.0, "ωB97M-V in C-PCM": 92.0}, "range_over_the_methods_kJ_per_mol": 39.7, "that_range_as_percent_of_ωB97M-V's_barrier": 47, "by_ωB97M-V_it_runs": "from the separate reactants to saddle 2", "its_parts_by_ωB97M-V_kJ_per_mol": {"energy_in_a_vacuum": 15.8, "the_continuum": 1.2, "zero_point_energy": 7.7, "thermal_enthalpy": -4.1, "minus_T_times_entropy": 63.0}, "the_same_rise_by_the_structures'_B3LYP-D4_kJ_per_mol": 74.9}, "rates": [{"celsius": 25, "barrier_by_ωB97M-V_kJ_per_mol": 83.7, "log10_of_the_rate_per_second_with_1_mol_per_L_of_etchant": {"ωB97M-V": -1.9, "PBE0-D3(BJ)": -0.1, "r²SCAN-D4": 2.2, "LC-ωPBE-D3(BJ)": -4.7, "ωB97M-V in C-PCM": -3.3}, "log10_of_the_dilute_rate_constant_from_the_separate_reactants_by_ωB97M-V_L_per_mol_s": -1.9}, {"celsius": 80, "barrier_by_ωB97M-V_kJ_per_mol": 95.1, "log10_of_the_rate_per_second_with_1_mol_per_L_of_etchant": {"ωB97M-V": -1.2, "PBE0-D3(BJ)": 0.3, "r²SCAN-D4": 2.4, "LC-ωPBE-D3(BJ)": -3.6, "ωB97M-V in C-PCM": -2.4}}], "net_reaction": {"about": "That bond's reaction with the neutral reagent, between separate molecules in the continuum with no explicit water, each at 1 mol/L but for water, which is pure. The path's own products may differ from these, as by taking up water. Against eight measured equilibria, ωB97M-V's net reactions are 28 kJ/mol (109%) too favourable for the four in which HF replaces a borate's OH, and 6 (47%) off on average for the rest.", "smiles": "CC(=O)OO + O[SiH2][SiH2]P >> CC(=O)O + O[SiH2]O[SiH2]P", "free_energy_at_25_C_kJ_per_mol": {"ωB97M-V": -539.2, "PBE0-D3(BJ)": -508.9, "r²SCAN-D4": -517.0, "LC-ωPBE-D3(BJ)": -528.3, "CCSD(T)": -545.1, "ωB97M-V in C-PCM": -540.0}, "energy_without_thermal_terms_by_ωB97M-V_kJ_per_mol": -548.6}, "starts_in_the_search": 6298, "series": ["SiH₂(OH) bound to a substituted Si, in which what changes is the group that leaves", "SiH₂(OH)–SiH₂PH₂ with each etchant"], "structures_ang": {"the separate cluster": ["O 2.078 0.296 0.487", "Si 1.062 -0.996 0.191", "Si -0.855 -0.260 -0.948", "P -1.782 1.517 0.136", "H 1.685 1.099 0.863", "H 1.890 -1.956 -0.581", "H 0.650 -1.643 1.468", "H -1.884 -1.332 -1.028", "H -0.531 0.183 -2.331", "H -1.768 0.896 1.415", "H -0.546 2.196 0.326"], "the reactants' complex": ["O 1.495 -1.320 -0.494", "Si 2.329 -0.216 -1.428", "Si 1.452 1.945 -1.123", "P 0.771 2.279 1.021", "O -1.062 -1.813 -0.832", "O -1.342 -0.898 -1.894", "C -2.050 0.183 -1.493", "C -2.425 1.028 -2.670", "O -2.349 0.398 -0.336", "O -0.038 -0.557 3.541", "O 2.078 -1.388 2.070", "O -2.257 -1.083 2.034", "H -0.077 -1.645 -0.683", "H 2.198 -0.683 -2.831", "H 3.766 -0.235 -1.041", "H 2.468 2.982 -1.451", "H 0.271 2.173 -1.996", "H 0.095 1.036 1.120", "H 1.974 1.802 1.610", "H 1.698 -1.332 0.494", "H -3.460 0.770 -2.950", "H -1.768 0.845 -3.530", "H -2.395 2.084 -2.375", "H -0.851 -0.745 3.006", "H -0.145 -1.075 4.353", "H 2.801 -0.768 2.252", "H 1.319 -1.071 2.628", "H -2.286 -2.034 1.850", "H -2.208 -0.660 1.148"], "saddle 1": ["O -2.944 -1.030 -2.012", "Si -1.693 -0.432 -0.957", "Si -0.651 1.042 -2.465", "P 0.359 -0.257 -4.050", "O -0.131 -0.038 0.410", "O -0.194 1.304 0.909", "C -0.667 1.397 2.164", "C -0.736 2.832 2.603", "O -0.991 0.438 2.837", "O 2.578 -2.487 0.964", "O 2.338 -0.403 -0.239", "O 0.240 -2.260 2.003", "H -3.605 -0.375 -2.284", "H -1.062 -1.764 -0.775", "H -2.534 0.164 0.114", "H 0.315 2.012 -1.881", "H -1.664 1.835 -3.220", "H 1.360 -0.781 -3.187", "H 1.196 0.756 -4.594", "H 1.354 -0.201 -0.043", "H -0.330 3.516 1.849", "H -0.180 2.936 3.547", "H -1.790 3.080 2.801", "H 1.665 -2.500 1.433", "H 2.607 -3.254 0.367", "H 2.526 -1.512 0.329", "H 2.413 -0.503 -1.203", "H -0.007 -1.382 1.616", "H 0.228 -2.130 2.964"], "intermediate 1": ["O 0.378 -0.951 1.844", "Si -0.782 -1.782 0.871", "Si -0.220 -2.884 -1.155", "P 2.004 -3.412 -1.135", "O -0.830 -0.292 -0.251", "O -1.087 0.970 0.470", "C -1.654 1.923 -0.273", "C -2.130 1.594 -1.649", "O -1.731 3.028 0.256", "O 1.816 1.064 1.277", "O 0.521 3.191 1.970", "O 1.503 0.743 -1.259", "H 0.739 -1.496 2.558", "H -0.551 -3.100 1.641", "H -2.205 -1.576 1.274", "H -0.451 -2.226 -2.474", "H -0.932 -4.196 -1.200", "H 2.035 -3.800 0.234", "H 2.452 -2.086 -0.883", "H 1.230 0.258 1.559", "H -2.792 0.717 -1.623", "H -1.267 1.330 -2.279", "H -2.648 2.463 -2.069", "H 1.812 1.016 0.256", "H 1.001 4.012 1.776", "H -0.303 3.233 1.434", "H 1.317 1.919 1.544", "H 2.112 0.086 -1.631", "H 0.663 0.253 -1.083"], "saddle 2": ["O 0.378 -0.932 1.943", "Si -0.742 -1.782 0.946", "Si -0.284 -2.790 -1.198", "P 1.908 -3.428 -1.264", "O -0.839 -0.399 -0.191", "O -1.108 0.992 0.499", "C -1.616 1.906 -0.313", "C -2.071 1.512 -1.681", "O -1.671 3.054 0.133", "O 1.786 1.107 1.349", "O 0.469 3.241 1.950", "O 1.504 0.733 -1.183", "H 0.773 -1.477 2.641", "H -0.383 -3.140 1.571", "H -2.150 -1.676 1.427", "H -0.532 -2.110 -2.500", "H -1.068 -4.063 -1.228", "H 1.987 -3.791 0.108", "H 2.438 -2.124 -1.067", "H 1.211 0.303 1.646", "H -2.756 0.654 -1.623", "H -1.201 1.195 -2.275", "H -2.558 2.368 -2.163", "H 1.792 1.033 0.329", "H 0.964 4.056 1.772", "H -0.323 3.276 1.364", "H 1.275 1.965 1.587", "H 2.140 0.100 -1.554", "H 0.681 0.215 -1.025"], "the products' complex": ["O -1.615 1.262 -1.119", "Si -0.124 1.153 -1.810", "Si 1.954 1.204 0.555", "P 2.421 3.415 0.552", "O 1.017 0.724 -0.713", "O -0.443 -2.456 -0.768", "C 0.515 -2.407 0.006", "C 1.870 -2.949 -0.344", "O 0.454 -1.863 1.202", "O -1.766 -0.727 1.940", "O -2.773 -1.102 -0.618", "O -1.755 2.022 1.580", "H -1.683 1.912 0.606", "H 0.185 2.497 -2.338", "H -0.122 0.117 -2.863", "H 3.224 0.446 0.486", "H 1.262 0.913 1.831", "H 2.742 3.478 -0.831", "H 1.065 3.810 0.387", "H -2.380 -0.894 1.195", "H 1.813 -3.587 -1.233", "H 2.538 -2.096 -0.552", "H 2.295 -3.502 0.506", "H -2.117 0.413 -0.973", "H -0.445 -1.430 1.424", "H -1.988 -1.700 -0.710", "H -3.479 -1.477 -1.165", "H -1.669 0.255 1.940", "H -0.995 2.569 1.831"]}, "run_times": ["search by a learned potential (OrbMol-v2) plus a model of solvation (29 atoms): 873 s on 32 vCPUs (Intel Xeon).", "convergence of saddles, with the descents to their ends, by B3LYP-D4 in C-PCM water, in PySCF, 2 runs (29 atoms): 739 to 1,037 s each on 8 vCPUs (AMD EPYC, Intel Xeon).", "relaxation of the lowest candidates by B3LYP-D4 in C-PCM water, in PySCF, 3 runs (29 atoms): 599 to 629 s each on 8 vCPUs (AMD EPYC, Intel Xeon).", "vibrations by B3LYP-D4 in C-PCM water, in PySCF, 5 runs (29 atoms): 525 to 1,055 s each on 32 vCPUs (AMD EPYC).", "search by a learned potential (OrbMol-v2) plus a model of solvation, 3 runs (11 to 18 atoms): 49 to 634 s each on 16 vCPUs (AMD EPYC).", "relaxation of the lowest candidates by B3LYP-D4 in C-PCM water, in PySCF, 5 runs (8 to 18 atoms): 30 to 246 s each on 4 vCPUs (AMD EPYC, Intel Xeon).", "vibrations by B3LYP-D4 in C-PCM water, in PySCF, 4 runs (8 to 12 atoms): 50 to 285 s each on 4 vCPUs (AMD EPYC).", "vibrations by B3LYP-D4 in C-PCM water, in PySCF (18 atoms): 214 s on 16 vCPUs (AMD EPYC).", "search by a learned potential (OrbMol-v2) plus a model of solvation, 2 runs (8 to 9 atoms): 22 to 279 s each on 4 vCPUs (AMD EPYC).", "def2-TZVPD single points in PySCF, in four functionals in SMD water, and in ωB97M-V also in C-PCM and a vacuum, 5 runs (29 atoms): 638 to 846 s each on 8 vCPUs (AMD EPYC, Intel Xeon).", "def2-TZVPD single points in PySCF, in four functionals in SMD water, and in ωB97M-V also in C-PCM and a vacuum, 5 runs (8 to 18 atoms): 44 to 325 s each on 4 vCPUs (AMD EPYC)."]}